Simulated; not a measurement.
{"formula": "Na2HfSnS4", "space_group": "P2/m", "property": "spin–orbit splittings at the band edges", "method": {"name": "r²SCAN with spin–orbit coupling", "program": "dft", "known_error": "In our tests on 11 semiconductors with no atom heavier than tellurium, r²SCAN's split-off energies were typically 5% under the measured ones (in Carrier and Wei, arXiv:cond-mat/0403409), while its gaps are usually too narrow, and its spin splittings have had only one test against measurement (Sakano et al., arXiv:1205.3005)."}, "notes": ["The bands, and so the gap, were made self-consistent with spin–orbit coupling, with no atom moved.", "The crystal has an inversion, which with time reversal keeps every level twofold, so no band's spins are split.", "Coordinates of k are in the reciprocal axes of the conventional cell."], "caution": "The crystal's structure or ground state is in some doubt; see the notes after the results.", "values": {"r²SCAN_gap_without_the_coupling_eV": 0.07, "r²SCAN_gap_with_the_coupling_eV": 0.07, "valence_top_at": "zone-boundary point k = (0, 0, 0.5)", "conduction_bottom_at": "Γ", "valence_spin_splitting_meV": 0, "valence_spin_splitting_coefficient_α_eV_Å": 0, "conduction_spin_splitting_meV": 0, "conduction_spin_splitting_coefficient_α_eV_Å": 0}, "structure": {"cell": {"a": 6.864, "b": 3.852, "c": 6.992, "beta": 108.36}, "sites": [["Na", "1a", 0, 0, 0], ["Na", "1f", 0, 0.5, 0.5], ["Hf", "1e", 0.5, 0.5, 0], ["Sn", "1g", 0.5, 0, 0.5], ["S", "2m", 0.2825, 0, 0.7817], ["S", "2n", 0.2747, 0.5, 0.2259]], "relaxed_in": "r²SCAN", "starting_structure": "a calculated one from the Alexandria database"}, "ground_state": {"method": "r²SCAN", "program": "dft", "energy_above_hull_meV_per_atom": 65, "magnetic_order": "none"}, "notes_on_the_results": {"notes": ["Without the coupling, neither edge is a threefold level that lies clear of the other bands, so no split-off energy is given.", "The remaining notes are on the crystal's structure and ground state.", "In r²SCAN, a gap as narrow as this crystal's is often half the real one, or less."]}, "run_times": {"this_property": ["r²SCAN+SOC single point with band energies (8 atoms, 80 k-points, with a search for the band edges over many further k-points): 14 s on 16 vCPUs (Intel Xeon)."]}}